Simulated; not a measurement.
{"formula": "BaRhIn4", "space_group": "Pmma", "property": "electric field gradients and quadrupole couplings", "method": {"name": "r²SCAN", "program": "dft", "known_error": "In our tests on 74 crystals, 83 quadrupole couplings of various elements lay typically 10% from the measured ones, and within 25% four times in five, though small ones can be far off."}, "notes": ["The gradients are for atoms at rest. Vzz is the tensor's principal value of largest size. A coupling is the size of eQVzz/h, for the isotope's tabulated quadrupole moment Q (Stone, IAEA, INDC(NDS)-0833, 2021). A site's number counts its element's sites in the structure's order.", "Spin–orbit coupling is left out, which can move the gradients at and beside In. In our tests it moved some heavy elements' by next to nothing, and Bi's in Bi₂Se₃ by over half."], "caution": "Some of these results are doubtful; see the notes after them.", "structure": {"cell": {"a": 8.698, "b": 4.42, "c": 7.994}, "sites": [["Ba", "2e", 0.25, 0, 0.3955], ["Rh", "2e", 0.25, 0, 0.8215], ["In", "2a", 0, 0, 0], ["In", "2f", 0.25, 0.5, 0.0565], ["In", "4j", 0.0691, 0.5, 0.7083]], "relaxed_in": "r²SCAN", "starting_structure": "a calculated one, made by putting other elements into a structure from the Materials Project or the Crystallography Open Database and relaxing it with the learned potential PET-OMat"}, "values": {"sites": {"Ba": {"Vzz_1e21_V_per_m2": -6.07, "asymmetry": 0.57, "isotope": "137Ba", "quadrupole_coupling_size_MHz": 34.6, "highest_NQR_line_MHz": 18.2}, "Rh": {"Vzz_1e21_V_per_m2": -1.13, "asymmetry": 0.99}, "In1": {"Vzz_1e21_V_per_m2": -25.2, "asymmetry": 0.16, "Vzz_axis": "towards a neighbouring Rh", "isotope": "115In", "quadrupole_coupling_size_MHz": 470, "highest_NQR_line_MHz": 78.1}, "In2": {"Vzz_1e21_V_per_m2": 5.46, "asymmetry": 0.23, "Vzz_axis": "along a", "isotope": "115In", "quadrupole_coupling_size_MHz": 102, "highest_NQR_line_MHz": 16.9}, "In3": {"Vzz_1e21_V_per_m2": 10.1, "asymmetry": 0.55, "Vzz_axis": "at 83° to its shortest bond (to Rh)", "isotope": "115In", "quadrupole_coupling_size_MHz": 189, "highest_NQR_line_MHz": 30.7}}}, "ground_state": {"method": "r²SCAN", "program": "dft", "energy_above_hull_meV_per_atom": 17, "magnetic_order": "none"}, "notes_on_the_results": {"notes": ["By Löwdin's projections, In1's p orbital along the axis of Vzz holds 0.79 electrons, and the two across it 0.58 each on average; In2's p orbital along the axis of Vzz holds 0.64 electrons, and the two across it 0.69 each on average; In3's p orbital along the axis of Vzz holds 0.60 electrons, and the two across it 0.70 each on average. These counts move charge from anions to cations, so they compare only between sites with like neighbours, and to about 0.03 electron. In our tests such counts followed large changes of a gradient, but not always those of about 10%.", "At Ba and Rh, a coarser mesh of k-points may change the gradient by up to a quarter, or by 0.04 × 10²¹ V/m² where it is small.", "Where the asymmetry is near 1, Vzz's sign and axis say little."]}, "run_times": {"this_property": ["r²SCAN single point with electric field gradients, 2 runs (12 atoms): 13 s (600 k-points) and 13 s (320 k-points) on 16 vCPUs (AMD EPYC).", "r²SCAN single point (12 atoms, 300 k-points): 19 s on 16 vCPUs (AMD EPYC).", "Together these used 12 vCPU-minutes."]}}